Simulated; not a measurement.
{"formula": "FeNiRhZn", "space_group": "F-43m", "property": "magnetic moments under pressure", "method": {"name": "r²SCAN, from cells of slightly less and more volume with the shape and atoms relaxed, at 0 K", "program": "dft", "known_error": "In our tests of r²SCAN on three strongly magnetic metals, the net moment's fall with pressure was within 12% of the measured one in two of them, but three times too small in YFe₂, and in 29 crystals whose d ln m/d ln V was 1 or more, another meta-GGA found no magnetic order in half, and typically differed by a factor of two in the rest."}, "notes": ["The remaining notes are on the crystal's structure and ground state.", "r²SCAN puts the magnetic metals Cr, Fe and Co too low in energy beside many of their compounds, so one that has been made can seem unstable, most of all where that element is among its competing phases.", "r²SCAN can give a metal moments that are too large, or that the real one lacks, and can choose the wrong order."], "caution": "Some of these results are doubtful; see the notes after them.", "values": {"log_moment_slope_with_log_volume": 0.81, "hydrostatic_bulk_modulus_GPa": 186}, "structure": {"cell": {"a": 5.851}, "sites": [["Fe", "4a", 0, 0, 0], ["Ni", "4c", 0.25, 0.25, 0.25], ["Rh", "4d", 0.75, 0.75, 0.75], ["Zn", "4b", 0.5, 0.5, 0.5]], "relaxed_in": "r²SCAN", "starting_structure": "a calculated one from the Alexandria database"}, "ground_state": {"method": "r²SCAN", "program": "dft", "energy_above_hull_meV_per_atom": 26, "magnetic_order": "ferromagnetic"}, "notes_on_the_results": {"notes": ["With 2% less and more volume (steps of 0.02 in ln V), and the shape and atoms relaxed, in the same magnetic order, the pressure changes by +3.91 and −3.53 GPa, which is a bulk modulus of 186 GPa.", "The integral of the spin density's size, which is 1.29 μB per atom, changes by −1.57% when squeezed and by +1.66% when stretched, so d ln m/d ln V is 0.81. The net moment changes by −0.065 and +0.071 μB per formula unit.", "In this method a strain lowers the structure's energy, so it is mechanically unstable, and these results are for it with its symmetry kept."]}, "run_times": {"this_property": ["r²SCAN relaxation in a fixed cell, 3 runs (4 atoms, 16×16×16 k-mesh, spin-polarised, 1 step): 7 s each on 16 vCPUs (AMD EPYC), summing to 21 s."]}}